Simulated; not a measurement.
{"formula": "Ti4C2O", "space_group": "C2/m", "property": "electric field gradients and quadrupole couplings", "method": {"name": "r²SCAN", "program": "dft", "known_error": "In our tests on 74 crystals, 83 quadrupole couplings of various elements lay typically 10% from the measured ones, and within 25% four times in five, though small ones can be far off."}, "notes": ["The gradients are for atoms at rest. Vzz is the tensor's principal value of largest size. A coupling is the size of eQVzz/h, for the isotope's tabulated quadrupole moment Q (Stone, IAEA, INDC(NDS)-0833, 2021). A site's number counts its element's sites in the structure's order."], "caution": "Some of these results are doubtful; see the notes after them.", "structure": {"cell": {"a": 11.263, "b": 3.018, "c": 5.233, "beta": 116.96}, "sites": [["Ti", "4i", 0.1309, 0, 0.8105], ["Ti", "4i", 0.3651, 0, 0.7045], ["C", "4i", 0.2615, 0, 0.2608], ["O", "2a", 0, 0, 0]], "relaxed_in": "r²SCAN", "starting_structure": "a calculated one from the Alexandria database"}, "values": {"sites": {"Ti1": {"Vzz_1e21_V_per_m2": 2.36, "asymmetry": 0.23, "Vzz_axis": "at 70° to its shortest bond (to C)", "isotope": "49Ti", "quadrupole_coupling_size_MHz": 14.1, "highest_NQR_line_MHz": 3.01}, "Ti2": {"Vzz_1e21_V_per_m2": -2.93, "asymmetry": 0.4, "Vzz_axis": "at 34° to its shortest bond (to C)", "isotope": "49Ti", "quadrupole_coupling_size_MHz": 17.5, "highest_NQR_line_MHz": 3.69}, "C": {"Vzz_1e21_V_per_m2": 0.18, "asymmetry": 0.86}, "O": {"Vzz_1e21_V_per_m2": -2.06, "asymmetry": 0.72, "isotope": "17O", "quadrupole_coupling_size_MHz": 1.28, "highest_NQR_line_MHz": 0.354}}}, "ground_state": {"method": "r²SCAN", "program": "dft", "energy_above_hull_meV_per_atom": 87, "magnetic_order": "none"}, "notes_on_the_results": {"notes": ["At C and O, a coarser mesh of k-points may change the gradient by up to a quarter, or by 0.04 × 10²¹ V/m² where it is small.", "Where the asymmetry is near 1, Vzz's sign and axis say little."]}, "run_times": {"this_property": ["r²SCAN single point with electric field gradients, 2 runs (7 atoms): 13 s (2,304 k-points) and 26 s (5,120 k-points) on 16 vCPUs (AMD EPYC)."]}}